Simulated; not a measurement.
{"formula": "TiPt", "space_group": "Pm-3m", "property": "Bader charges", "method": {"name": "r²SCAN, with Bader's analysis of the density", "program": "our DFT code", "known_error": "In our tests on over 100 crystals, our DFT code's and VASP's mean charges of an element differed by 0.01 e in the median, and by about 0.3 e at most, in perchlorates, where our DFT code's match a calculation with all the electrons."}, "notes": ["A Bader charge is not an oxidation state: in a salt it's usually smaller, and in an alloy it also counts how the atoms share the space.", "Our own script averages the atoms' charges, and gives any maximum of the density on a bond between two like atoms of a non-metal or metalloid to those atoms.", "Electrons between the atoms, as in an electride, count as an atom's unless the density has a maximum there.", "The values leave out spin–orbit coupling.", "The remaining notes are on the crystal's structure and ground state.", "A real form can lie above another if it is made at high pressure or temperature. DFT can also misrank two forms, as r²SCAN puts rutile above anatase, and hcp Co above bcc."], "values": {"mean_charges_e": {"Ti": 1.57, "Pt": -1.57}, "mean_basin_volumes_Å3": {"Ti": 9.5, "Pt": 22.1}}, "structure": {"cell": {"a": 3.161}, "sites": [["Ti", "1a", 0, 0, 0], ["Pt", "1b", 0.5, 0.5, 0.5]], "relaxed_in": "r²SCAN", "starting_structure": "a calculated one from the Materials Project"}, "ground_state": {"method": "r²SCAN", "program": "our DFT code", "energy_above_hull_meV_per_atom": 172, "magnetic_order": "none"}, "notes_on_the_results": {"notes": ["The remaining notes are on the crystal's structure and ground state.", "The crystal lies 172 meV per atom above another structure of this formula, one built by analogy in space group P2_1/m."]}, "run_times": {"this_property": ["Our DFT code, r²SCAN single point with Bader charges (2 atoms, 6,912 k-points): 3 s on 4 vCPUs (Intel Xeon)."]}}